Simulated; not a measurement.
{"film": "Ni", "face": "Ni(111)", "precursor": "Ni(dmap)2", "co_reactants": ["HCHO"], "abbreviations": {"Hdmap": "1-dimethylamino-2-propanol, C5H13NO", "dmap": "1-dimethylamino-2-propoxide, C5H12NO"}, "about": "A calculated cycle of thermal atomic layer deposition (ALD), in growth on one face of the film itself, so it says nothing of nucleation on another material. Its values are calculated, and use a measurement only where they say so. The precursor and the process may never have been tried, and volatility wasn't calculated. * marks an adsorbed species, (g) a gas and (s) a solid. Formulas show which atoms are joined, and no multiple bonds.", "caveat": "In rev-vdW-DF2's tests of this slab with Cl, CO and an adatom, a finer k-mesh than the energies' moved an energy of adsorption by up to 0.01 eV (0.8%), a wider cell (where the site was the same) by 0.007 eV (0.4%), and more held layers by 0.01 eV (0.6%), where the percentages are of those energies' mean size. r²SCAN+rVV10 makes the clean slab a stronger magnet than rev-vdW-DF2 does (0.81 μB an atom against 0.65), and can stand apart on it: counted from CH₄ and H₂, it puts a C atom 0.48 eV higher, against at most 0.13 on the pure metals without spin.", "series": ["Thermal ALD on Ni(111) with HCHO, in which the metal's precursor changes", "Thermal ALD on Ni(111) from Ni(dmap)2, in which the co-reactant changes", "Thermal ALD from Ni(dmap)2 and HCHO, in which the film or its face changes"], "conditions": "Ni(dmap)2 at 10 Pa for 2 s, then HCHO at 100 Pa for 10 s, each followed by 5 s in vacuum.", "method": {"slab": "The slab was cut from the crystal at rev-vdW-DF2's lattice (a = 3.497 Å), and is 6.1 Å thick, with its lowest 50% of atoms held. It's a magnet in rev-vdW-DF2, with up to 0.7 μB on an atom, and the learned potentials that proposed its structures take no spin.", "dft": "Plane-wave PAW DFT in our DFT code. Each adsorbed fragment and each step was calculated alone on a slab about 11 to 14 Å wide. Learned potentials proposed poses and paths, and rev-vdW-DF2 gave the structures and the adsorbates' harmonic vibrations. r²SCAN+rVV10, optB88-vdW and RPBE are single points on those. optB88-vdW is close kin to rev-vdW-DF2, so their agreement shows little. RPBE has no dispersion, and can leave a molecule unbound on those structures, which acts as a false barrier to its landing, so its kinetics means little for bulky precursors.", "network": "The steps were listed by rule: the loss of each ligand, the scissions of small fragments, chosen transfers of H and of ligands, and the ways to volatile products. A step outside that list may be faster. A metal complex or silane that any of our cycles doses is taken only in the pose in which it lands, even where a step makes it on the face. Some have a form that is lower by 0.2 to about 2 eV, so such a step can be far too slow. A larger ligand breaks down only by the one or two routes that a rough search with the learned potential PET-MAD found easiest, and takes H in one order. That choice matters: for one Ru precursor, adding other cycles' carbon fragments cut the growth 7 to 600 times, and the precursor's own deposition thousands of times.", "rates": "Harmonic transition-state theory, on the adsorbates' own modes less a saddle's lowest, with those under 50 cm⁻¹ raised to that, and ideal gases with their full entropy. There's no tunnelling, and equivalent paths count once. Diffusion and a molecule's landing in its adsorbed state are assumed to have no barrier. An atom joins or leaves a solid, with no barrier, as a bare adatom. On a flat face a lone one usually lies well above the solid, so the last ligand may leave more easily at a real step or island. A metal atom can also do so with one of the face's O, as at a kink, and in a further run with one halogen. Either can give etching, which may or may not be real. Where DFT's layers of a compound film's own elements, or of Al or Zn, gather into islands, atoms also pass straight between those and the solids, which can speed etching as well as growth, though a step's values are a lone adatom's. Other atoms first have to leave theirs.", "simulation": "Our own mean-field rate equations, with 15 sites a nm² and nothing fitted to measurements, ran from the clean face for up to 100 cycles. Residues can go on building up for thousands, so even a growth that isn't marked as still changing may later fall, or stop. By-products never return, one with a metal, Si or B but no C or H leaves no faster than its vapour pressure in that functional allows (where it isn't also a reactant, and the calculated solids and 100 Pa of O2 can make it up; RPBE's is often many powers of ten above the others', and can give false etching), and the face keeps its structure. In a cycle, residues stay on top and block the face, and a solid that their chemical potentials favour is only noted. The precursor was also run by itself, on the steps that all its cycles on this face share, and once more with its metal's carbides, nitrides, oxides and phosphides free to grow and one atomic layer of the film within reach. Any carbon of its own can also become graphite, with no barrier, in a third such run, and in no other. In those three its own O, and its N except on a nitride, are crowded as its other fragments are. No other solid has a surface of its own, so the model can miss the growth of an oxide that ends a real window. The cycles ended sooner only where they repeated exactly, or were very slow to integrate. Any others are marked as still changing if their deposit varied by over 5% plus 0.005 atoms a nm² in the last 30, unless they swing. A swing's mean can depend on the time steps. Bare foreign adatoms that are under 1e-20 a site name no solid, unless the face also holds islands of them, or bare carbon chains.", "crowding": "A fragment's binding weakens as in DFT's layers of it, or of one with the same two or more atoms other than H, and steeply beyond the densest, which a small cell can make too sharp for a large ligand. Any other, and NH3, is raised by the layer's spreading pressure times its van der Waals footprint, and if it's volatile by at most its binding. Any attraction in DFT's layers is left out, unless single atoms gather into islands. A gas with a calculated vapour pressure counts as volatile above 1e-4 Pa, a sharp switch that can itself start or stop the growth. Only this cycle's own layers lend their curves, so another cycle on this face may crowd the same fragment differently. A molecule that may lie on top of the layer takes almost no room, so one that evaporates slowly can pile up past a layer. A metal complex's saddle is raised as its reactants are, and any other by the mean of its two sides. There are no hydrogen bonds between unlike species, so NH3 and H2O are hindered too much. In 5678 of our rev-vdW-DF2 calculations of a fragment or a saddle in a layer of another, made after this rule was chosen, the mean rise was 0.52 eV, and 0.80 eV by this rule, whose mean error was 0.50 eV (77% of the rises' mean size). 40% of those layers were of O, CO, Cl or F, and 75% on pure metals. A full layer can jam, since a step's products need their whole size in it, which can give a false lack of growth. Growth can be very sensitive to those sizes: making one residue 7% smaller cut one cycle's a hundredfold, and giving fragments that differ only in H their own sizes, in place of one, moved some onsets by over 200 K, in several functionals alike. The model also assumes that H crowds only H, that bare metal atoms crowd only each other, that a co-reactant's own O, N, halogen, Si, B, Al or Zn species crowd only each other (but for O beside a halide or oxide precursor), and that all the rest crowd each other. In DFT's layers those groups do crowd each other. The assumption stands in for a real layer's defects and for reactions on top of it, so the groups' amounts can add up to more than a real face holds. One further run has a single group. Where a layer was calculated in two cells, and its lone fragment binds more strongly in the wider one than in the narrower, that gain is left out, as is any smaller repulsion."}, "checks_against_measurements": ["This model missed our pass mark against published processes (70% of each outcome right, and temperatures within 50 K, better than guessing their median and 75% in order). So did an earlier version, whose cases guided its changes. It ran at its own doses, on flat faces, and is fitted to no case, but wasn't built blind to any. Growth counted, self-limited or not, at any temperature that the paper tried, unless one foreign solid stayed favoured. The figures are rev-vdW-DF2's. Its new cases are too few for a pass. Of 6 processes that grew the metal, it grew it in 3, but all of those are just old cases with one more dose. In 6 that grew an oxide or a nitride, it grew no metal, but nothing else either. For 7 precursors, its temperatures of decomposition were a mean 219 K from the published ones (42% of the absolute temperature; +162 K with its sign), or 120 K (23%; +40 K) if their carbon can become graphite, against 85 K for guessing their median. Many of the published ones are only upper bounds, and one is disputed. On the old cases, which are no test of the changes, it grew the metal in 19 of the 24 that did (RPBE in 4, and rev-vdW-DF2 in 2 if every adsorbate crowds every other), and wrongly in 3 of the 11 that didn't. It was off by 78 K (16%; +58 K) in 18 lowest reported temperatures of growth, against 47 K for guessing, and by 267 K (50%; +255 K) in 8 of decomposition, or 126 K (24%; +37 K) with graphite, against 86 K. Temperatures outside 50 to 650 °C count as those ends, and without graphite 9 of the 15 precursors didn't decompose below 650 °C. Most of the processes that grew the metal burn the ligands of Ru, Rh or Ir, and none confirms the model's growth from a chloride, or of a silicide or an aluminide.", "The model also missed our pass mark on published processes for Co, Cu, Ni, Pt, W and four nitrides, with no silicide or aluminide among them. They were listed beforehand, but the model was then changed after runs on closely related cycles, and a few weren't calculated. In rev-vdW-DF2 it grew the metal in 13 of 15 that did (7 if every adsorbate crowds every other, and 4 in RPBE), though two of those were only a Cu precursor's own decomposition. The count stayed at 13 until more of nitrogen's steps were added, which made it 14, but that came after these results had been seen, so the gain is no test. It grew the metal in just 2 of 12 more that had been set aside as poorer tests. It grew a conducting nitride in 2 of 10 that did, and only from 450 °C. Of 28 that gave an oxide, another nitride or nothing, it wrongly grew the conductor in 11 (4 with that crowding), and nothing in 14. With O₂ or O₃ as the only co-reactant, all 12 processes of Co, Cu, Ni and W really gave oxides, but it gave the metal in 7. It was off by a mean 122 K (23% of the absolute temperature; +89 K with its sign) in 11 lowest reported temperatures of growth, most of all on the nitrides, against 79 K for guessing their median. In 11 temperatures of decomposition, many only bounds and none on Cu or Ni, it was off by 264 K (51%; +264 K), or 135 K (26%; +84 K) with graphite, against 66 K. Those figures count as 650 °C the 2 that didn't grow below that, and the 7 that didn't decompose (1 with graphite).", "Against the tabulated enthalpies of 26 whole reactions of 12 precursors (halides, carbonyls and RuO₄), for each molecule of precursor, the mean absolute error was 1.57 eV (47% of the mean size) in rev-vdW-DF2, 1.59 (47%) in r²SCAN+rVV10, 1.94 (57%) in optB88-vdW and 1.76 (52%) in RPBE. Every one was too far uphill in every method, so the methods' spread doesn't show this error. VASP repeated three of them in all but RPBE, and was a further 0.05 to 0.36 eV uphill (2% to 13% of the error). In rev-vdW-DF2, 93 differences between them of over 0.3 eV (5.1 on average) were 15% off, and 95% had the right sign. So rev-vdW-DF2 missed our pass mark (0.5 eV and 15%). For 3 that burn two precursors' ligands, the mean absolute error was 5.53 eV (8.9% of the mean size) in rev-vdW-DF2, 4.46 (7.1%) in r²SCAN+rVV10, 5.67 (9.1%) in optB88-vdW and 4.88 (7.8%) in RPBE. So rev-vdW-DF2 missed our pass mark (the same).", "Against 15 barriers of small molecules on Ru, Rh, Ir and NiAl, derived from measurements (three are those of functionals that match molecular beams, one of them RPBE), the mean absolute error was 0.41 eV (46% of the mean size) in rev-vdW-DF2, 0.50 (55%) in r²SCAN+rVV10, 0.35 (39%) in optB88-vdW and 0.16 (18%) in RPBE. On average rev-vdW-DF2 put the 7 from the gas 0.56 eV (77%) too low, the 5 splittings on the surface 0.29 eV (31%) too low and the 3 recombinations 0.28 eV (22%) too high. In rev-vdW-DF2, 29 differences between them of over 0.2 eV (0.87 on average) were 58% off, and 86% had the right sign. So rev-vdW-DF2 missed our pass mark (0.2 eV and 25%, with differences under 50% off and 85% right in sign). RPBE met it. Trends between faces are barely tested. No measured case had a halogen, a precursor or a large ligand, or was on Mo or a silicide.", "Against 9 binding energies of H, O and small molecules on Ru, Rh and Ir, derived from measurements, the mean absolute error was 0.33 eV (29% of the mean size) in rev-vdW-DF2, 0.49 (43%) in r²SCAN+rVV10, 0.33 (29%) in optB88-vdW and 0.29 (25%) in RPBE. In rev-vdW-DF2, all of them were too strong. RPBE's error is mostly that of NH₃ and two alkanes, which it binds too weakly or not at all. In rev-vdW-DF2, 7 differences between them of over 0.2 eV (0.61 on average) were 25% off, and 100% had the right sign. So rev-vdW-DF2 missed our pass mark (0.2 eV and 25%, with differences under 50% off and 85% right in sign). Trends between faces are barely tested. No measured case had a halogen, a precursor or a large ligand, or was on Mo or a compound."], "this_network": {"fragments": 76, "steps": {"with a saddle": 120, "with no saddle on their lowest proposed path": 2}, "layers": 17}, "how_steps_are_given": "Each functional's list is the reaction energy and the barrier (electronic, in eV), and log10 of the rate constant per second at 200, 300 and 400 °C. All are for the bare face, and count from reactants that lie apart, so crowding changes them. A rate is the constant times each reactant's coverage, and a landing's is for one site at its dose's pressure. The bonds and the prefactor are rev-vdW-DF2's, and the prefactor goes with the electronic barrier at 300 °C. The lists of fastest steps rank only scissions, chosen transfers and desorption, and not additions or most other reverse steps, which may be faster.", "cycle": {"simulation": "rev-vdW-DF2's at 300 °C", "outcome": "self-limited growth, with solid C favoured", "its last cycle's balance for each Ni atom, to two figures, without traces but with side reactions, which an endless supply of gas can make huge": "Ni(dmap)2(g) + 430 HCHO(g) → Ni(s) + 1.9 CH3N(CH3)CH2C(CH3)O(g) + 0.18 CO2(g) + 0.26 C2H2(g) + 0.12 HCN(g) + 430 CO(g) + 440 H2(g)", "route": "One closed route along that cycle's net flows, for one unit of Ni. Others run beside it, so its net reaction needn't be the balance. On balance this route takes up no HCHO.", "net": {"reaction": "Ni(dmap)2(g) → Ni(s) + 2 CH3N(CH3)CH2C(CH3)O(g) + H2(g)", "electronic energy, and free energy at 200, 300 and 400 °C with each gas at 1 bar, in eV": {"rev-vdW-DF2": [1.03, -1.21, -1.61, -2.01], "r²SCAN+rVV10": [1.39, -0.84, -1.24, -1.64], "optB88-vdW": [1.13, -1.11, -1.51, -1.9], "RPBE": [0.17, -2.07, -2.47, -2.86]}, "agreement": "The functionals agree on the sign at 300 °C, where they differ by up to 1.23 eV, or 72% of its mean size.", "by_other_methods": {"about": "Enthalpy at 298 K, partly from measurement. The gases and the solid's free atoms are in each method, in Gaussians, with rev-vdW-DF2's vibrations. The atoms condense by their elements' measured enthalpies of sublimation (CRC Handbook, 2000), and a compound forms from its elements in rev-vdW-DF2. It has no spin–orbit coupling, whose lowering of a heavy atom would put deposition further downhill. No rate or simulation uses it. Against the tabulated enthalpies of 12 reductions of gaseous halides and oxides by H₂, the mean absolute error was 0.46 eV (20% of the mean size) in ωB97M-V, 0.55 (23%) in ωB97M(2) and 0.35 (15%) in CCSD(T). So ωB97M-V missed our pass mark (0.5 eV and 15%). On the 26 reactions by which the slabs' methods were checked, the mean absolute error was 0.72 eV (21% of the mean size) in ωB97M-V, 0.85 (25%) in ωB97M(2) and 0.32 (9.4%) in CCSD(T). On the 3 that burn ligands, the mean absolute error was 1.68 eV (2.7% of the mean size) in ωB97M-V, 1.68 (2.7%) in ωB97M(2) and 0.32 (2.1%) in CCSD(T) (on the 1 that gave a value). No scored case had Rh or Ir. The double hybrid ωB97M(2) can break down on Ni and Co complexes: it gives 4.0 eV for Ni(CO)4 → Ni + 4 CO, over twice CCSD(T)'s 1.9. No scored case had Co.", "enthalpy_at_25_°C_eV": {"CCSD(T)": 1.46, "ωB97M-V": 0.66, "ωB97M(2)": 1.64}}}, "doses": [{"dose": "Ni(dmap)2", "sum": "Ni(dmap)2(g) → Ni(s) + 2 CH3N(CH3)CH2C(CH3)O(g) + H2(g)", "steps": [{"step": "Ni(dmap)2(g) → Ni(dmap)2*", "rev-vdW-DF2": [-2.28, 0.0, 3.7, 3.7, 3.6], "r²SCAN+rVV10": [-2.98, 0.0, 3.7, 3.7, 3.6], "optB88-vdW": [-2.53, 0.0, 3.7, 3.7, 3.6], "RPBE": [0.22, 0.22, -3.9, -3.4, -3.0]}, {"step": "Ni(dmap)2* → Ni(CH3N(CH3)CH2C(CH3)O)(dmap)* + H*", "rev-vdW-DF2": [-0.42, 0.79, 7.4, 8.6, 9.5], "r²SCAN+rVV10": [-0.34, 1.04, 4.7, 6.4, 7.7], "optB88-vdW": [-0.31, 0.86, 6.6, 8.0, 9.0], "RPBE": [0.09, 0.63, 9.1, 10.0, 10.7], "bonds_at_the_saddle": "C–H 1.68 Å", "log10_prefactor": 15.6}, {"step": "Ni(CH3N(CH3)CH2C(CH3)O)(dmap)* → Ni(dmap)* + CH3N(CH3)CH2C(CH3)O*", "note": "Its lowest proposed path had no saddle. Any further barrier is the height of a pose on that path over the lowest one.", "rev-vdW-DF2": [0.13, 0.61, 7.5, 8.7, 9.6], "r²SCAN+rVV10": [0.05, 0.53, 8.3, 9.4, 10.2], "optB88-vdW": [0.16, 0.57, 7.9, 9.0, 9.9], "RPBE": [-0.26, 0.49, 8.8, 9.8, 10.5], "log10_prefactor": 14.1}, {"step": "Ni(dmap)* → Ni(CH3N(CH3)CH2C(CH3)O)* + H*", "rev-vdW-DF2": [0.11, 0.9, 5.8, 7.2, 8.2], "r²SCAN+rVV10": [0.34, 1.04, 4.4, 6.0, 7.2], "optB88-vdW": [0.17, 0.95, 5.3, 6.8, 7.8], "RPBE": [0.05, 0.99, 4.9, 6.4, 7.5], "bonds_at_the_saddle": "C–H 1.62 Å", "log10_prefactor": 15.1}, {"step": "Ni(CH3N(CH3)CH2C(CH3)O)* → Ni* + CH3N(CH3)CH2C(CH3)O*", "rev-vdW-DF2": [0.37, 0.68, 3.7, 4.9, 5.8], "r²SCAN+rVV10": [0.16, 0.35, 7.2, 7.8, 8.2], "optB88-vdW": [0.4, 0.71, 3.4, 4.7, 5.6], "RPBE": [1.12, 1.53, -5.4, -2.6, -0.6], "bonds_at_the_saddle": "Ni–O 2.56 Å", "log10_prefactor": 10.9}, {"step": "CH3N(CH3)CH2C(CH3)O* → CH3N(CH3)CH2C(CH3)O(g)", "times": "2", "rev-vdW-DF2": [1.6, 1.6, 3.7, 6.5, 8.5], "r²SCAN+rVV10": [2.11, 2.11, -1.7, 2.1, 4.8], "optB88-vdW": [1.68, 1.68, 2.9, 5.9, 7.9], "RPBE": [-0.38, 0.0, 13.0, 13.1, 13.1], "log10_prefactor": 20.6}, {"step": "2 H* → H2*, with no saddle by assumption", "note": "Many starts of H2* fell apart as they relaxed on the learned potential PET-MAD, so the simulation lets it split and rejoin with no saddle, beside any path that has one. DFT didn't test that.", "reaction_energy_eV": {"rev-vdW-DF2": 0.82, "r²SCAN+rVV10": 0.85, "optB88-vdW": 0.79, "RPBE": 0.76}}, {"step": "H2* → H2(g)", "rev-vdW-DF2": [0.26, 0.26, 11.8, 12.2, 12.4], "r²SCAN+rVV10": [0.35, 0.35, 10.9, 11.4, 11.7], "optB88-vdW": [0.2, 0.2, 12.5, 12.7, 12.9], "RPBE": [0.0, 0.0, 13.0, 13.1, 13.1], "log10_prefactor": 14.4}, {"step": "Ni* → Ni(s)", "reaction_energy_eV": {"rev-vdW-DF2": -1.17, "r²SCAN+rVV10": -1.26, "optB88-vdW": -1.11, "RPBE": -1.05}}]}]}, "competing_reactions": {"fastest_steps_of_each_reactant_and_ligand": {"Ni(dmap)2*": [{"step": "Ni(dmap)2* → Ni(CH3N(CH3)CH2C(CH3)O)(dmap)* + H*", "values": "as above"}, {"step": "Ni(dmap)2* → Ni(CH3N(CH2)CH2CH(CH3)O)(dmap)* + H*", "rev-vdW-DF2": [-0.37, 0.81, 5.6, 6.8, 7.7], "r²SCAN+rVV10": [-0.42, 0.89, 4.8, 6.2, 7.2], "optB88-vdW": [-0.21, 0.92, 4.5, 5.9, 6.9], "RPBE": [0.2, 1.14, 2.1, 4.0, 5.3], "bonds_at_the_saddle": "C–H 1.53 Å", "log10_prefactor": 14.0}, {"step": "Ni(dmap)2* + H* → Ni(dmap)* + Hdmap*", "note": "Its top is the highest of several saddles.", "rev-vdW-DF2": [0.39, 0.95, 4.1, 5.8, 7.0], "r²SCAN+rVV10": [0.66, 1.14, 2.0, 4.1, 5.5], "optB88-vdW": [0.41, 0.99, 3.7, 5.4, 6.7], "RPBE": [-0.14, 1.03, 3.2, 5.0, 6.3], "bonds_at_the_saddle": "Ni–O 1.96 Å, O–H 1.44 Å", "log10_prefactor": 14.1}, {"step": "Ni(dmap)2* → Ni(dmap)2(g)", "rev-vdW-DF2": [2.28, 2.28, -6.0, -1.9, 1.1], "r²SCAN+rVV10": [2.98, 2.98, -13.4, -7.9, -4.1], "optB88-vdW": [2.53, 2.53, -8.7, -4.0, -0.8], "RPBE": [-0.22, 0.0, 13.0, 13.1, 13.1], "log10_prefactor": 18.2}], "HCHO*": [{"step": "HCHO* → HCO* + H*", "rev-vdW-DF2": [-0.39, 0.33, 11.1, 11.5, 11.8], "r²SCAN+rVV10": [-0.24, 0.41, 10.2, 10.8, 11.2], "optB88-vdW": [-0.32, 0.41, 10.2, 10.8, 11.2], "RPBE": [-0.35, 0.35, 10.9, 11.3, 11.6], "bonds_at_the_saddle": "C–H 1.55 Å", "log10_prefactor": 14.4}, {"step": "HCHO* → HCHO(g)", "rev-vdW-DF2": [1.02, 1.02, 7.0, 8.7, 9.9], "r²SCAN+rVV10": [1.3, 1.3, 4.0, 6.2, 7.8], "optB88-vdW": [1.02, 1.02, 7.0, 8.7, 9.9], "RPBE": [0.23, 0.23, 13.0, 13.1, 13.1], "log10_prefactor": 17.7}, {"step": "HCHO* → CH2* + O*", "rev-vdW-DF2": [-0.54, 0.82, 5.0, 6.4, 7.4], "r²SCAN+rVV10": [-0.55, 0.79, 5.3, 6.6, 7.6], "optB88-vdW": [-0.46, 0.89, 4.2, 5.7, 6.8], "RPBE": [-0.39, 0.95, 3.6, 5.2, 6.4], "bonds_at_the_saddle": "C–O 1.80 Å", "log10_prefactor": 13.6}], "dmap*": [{"step": "dmap* → CH3N(CH3)CH2C(CH3)O* + H*", "rev-vdW-DF2": [0.16, 0.87, 5.5, 6.9, 7.9], "r²SCAN+rVV10": [0.29, 1.0, 4.2, 5.8, 7.0], "optB88-vdW": [0.25, 0.97, 4.5, 6.1, 7.2], "RPBE": [0.39, 1.01, 4.1, 5.7, 6.8], "bonds_at_the_saddle": "C–H 1.50 Å", "log10_prefactor": 14.6}, {"step": "dmap* → CH3N(CH2)CH2CH(CH3)O* + H*", "rev-vdW-DF2": [0.04, 0.88, 5.1, 6.4, 7.4], "r²SCAN+rVV10": [0.11, 0.9, 4.9, 6.3, 7.3], "optB88-vdW": [0.13, 0.99, 3.9, 5.5, 6.6], "RPBE": [0.28, 1.08, 2.9, 4.6, 5.9], "bonds_at_the_saddle": "C–H 1.53 Å", "log10_prefactor": 14.2}]}, "the_precursor_alone": {"about": "One dose and purge of the precursor on the clean face at 400 °C, in rev-vdW-DF2's simulation.", "gases_given_off_less_taken_up_per_nm2": {"CH3N(CH3)CH2C(CH3)O(g)": 92, "H2(g)": 63, "Ni(dmap)2(g)": -48, "HCN(g)": 3.1, "CO(g)": 2.8, "CO2(g)": 0.14, "C2H2(g)": 0.03}, "left_on_each_nm2": {"C2*": 4.7, "C*": 0.093}, "one_of_its_routes": "Ni(dmap)2(g) → Ni(s) + 2 CH3N(CH3)CH2C(CH3)O(g) + H2(g)", "steps": [{"step": "Ni(dmap)2(g) → Ni(dmap)2*", "values": "as above"}, {"step": "Ni(dmap)2* → Ni(CH3N(CH3)CH2C(CH3)O)(dmap)* + H*", "values": "as above"}, {"step": "Ni(CH3N(CH3)CH2C(CH3)O)(dmap)* → Ni(dmap)* + CH3N(CH3)CH2C(CH3)O*", "values": "as above"}, {"step": "Ni(dmap)* → Ni(CH3N(CH3)CH2C(CH3)O)* + H*", "values": "as above"}, {"step": "Ni(CH3N(CH3)CH2C(CH3)O)* → Ni* + CH3N(CH3)CH2C(CH3)O*", "values": "as above"}, {"step": "CH3N(CH3)CH2C(CH3)O* → CH3N(CH3)CH2C(CH3)O(g)", "times": "2", "values": "as above"}, {"step": "2 H* → H2*, with no saddle by assumption", "values": "as above"}, {"step": "H2* → H2(g)", "values": "as above"}, {"step": "Ni* → Ni(s)", "values": "as above"}]}, "by_thermodynamics": {"about": "Each reactant's most favourable overall reaction by itself or with the film, whatever its rate, among the calculated solids and this network's gases, by rev-vdW-DF2's free energy at 300 °C.", "Ni(dmap)2": {"reaction": "Ni(dmap)2(g) → Ni(s) + 3 C(s) + CO2(g) + N2(g) + 6 CH4(g)", "electronic energy, and free energy at 200, 300 and 400 °C with each gas at 1 bar, in eV": {"rev-vdW-DF2": [-3.19, -8.85, -9.89, -10.92], "r²SCAN+rVV10": [-3.03, -8.68, -9.73, -10.75], "optB88-vdW": [-3.25, -8.9, -9.94, -10.97], "RPBE": [-5.11, -10.76, -11.8, -12.83]}, "agreement": "The functionals agree on the sign at 300 °C, where they differ by up to 2.07 eV, or 20% of its mean size."}, "HCHO": {"reaction": "HCHO(g) → 1/2 CO2(g) + 1/2 CH4(g)", "electronic energy, and free energy at 200, 300 and 400 °C with each gas at 1 bar, in eV": {"rev-vdW-DF2": [-1.35, -1.21, -1.19, -1.17], "r²SCAN+rVV10": [-1.45, -1.31, -1.29, -1.28], "optB88-vdW": [-1.33, -1.19, -1.17, -1.15], "RPBE": [-1.36, -1.22, -1.21, -1.19]}, "agreement": "The functionals agree on the sign at 300 °C, where they differ by up to 0.12 eV, or 10% of its mean size."}}, "decomposition_in_the_gas": {"method": "Single points in Gaussian bases in our DFT code, on PBE0-D3(BJ) structures, for the single steps that a search with the learned potential OrbMol-v2 found likeliest. Saddles have transition-state theory's rates, and bonds that break without one a ceiling, from rejoining at every collision. The rates are for 10 Pa of the vapour in 100 Pa of N2, and are forward ones alone, so less is lost where the products rejoin. Surfaces, chains and routes of several steps aren't counted, and can be far faster. Against 5 measured rates of silanes' and aluminium alkyls' eliminations at high pressure, the rates were off by a mean factor of 18.1 in ωB97M-V, 19.8 in PBE0-D3(BJ) and 86.0 in r²SCAN-D4. As free-energy barriers, in ωB97M-V, 8 differences between them of over 0.2 eV (0.68 on average) were 29% off, and 100% had the right sign. So ωB97M-V missed our pass mark (tenfold, with differences under 50% off and 85% right in sign). No transition metal's rate was checked, nor the slowing at low pressure. These rates aren't in the simulation.", "Ni(dmap)2": {"fastest_at_400_°C": "Ni(dmap)2 → NiH(dmap) + CH3N(CH3)CH2C(CH3)O", "doubts": ["Some of these results are doubtful; see the notes after them."], "log10 of the calculated channels' forward rate per second at 200, 300 and 400 °C": {"ωB97M-V": [-4.7, -1.4, 0.9], "PBE0-D3(BJ)": [-3.3, -0.3, 1.9], "r²SCAN-D4": [-3.3, 0.2, 2.5], "ωB97M(2)": [-8.7, -3.2, 0.1], "CCSD(T)": [-6.8, -1.6, 0.8]}, "notes_on_the_results": {"doubts": ["The total lacks Ni(dmap)2 → Ni(dmap)(CH3) + CH3N(CH3)CH2CHO, which has no rate but may be faster.", "The fastest channel, Ni(dmap)2 → NiH(dmap) + CH3N(CH3)CH2C(CH3)O, needs a change of spin, so its real rate may be lower by many powers of ten.", "ωB97M-V's energy of Ni(dmap)2 → NiH(dmap) + CH3N(CH3)CH2C(CH3)O is 44 kJ/mol below CCSD(T)'s 293 (both electronic), so the main value is unsure.", "The energy of Ni(dmap)2 → NiH(dmap) + CH3N(CH3)CH2C(CH3)O by ωB97M(2) lies 49 kJ/mol outside the other functionals' 243 to 262 (all electronic). Either side may be wrong."]}}, "HCHO": {"fastest_at_400_°C": "HCHO → CO + H2", "log10 of the calculated channels' forward rate per second at 200, 300 and 400 °C": {"ωB97M-V": [-27.2, -20.6, -16.0], "PBE0-D3(BJ)": [-26.6, -20.1, -15.5], "r²SCAN-D4": [-25.1, -18.9, -14.5], "ωB97M(2)": [-28.1, -21.3, -16.5], "CCSD(T)": [-27.1, -20.5, -15.9]}}}}, "simulated_growth": {"about": "Simulated every 25 °C. Growth is the metal's atoms a nm² in the last cycle, and counts from 0.15. It's unlimited, as in chemical vapour deposition, if it's over 30 or if a dose of the precursor by itself still deposits over a quarter as much after 200 to 1,900 s of it, on the shared steps, which lack any traps or routes that this cycle's add. That deposit may then still be changing, by tenfold or more. What one reactant deposits otherwise is named at about that share, and etching is a net loss of the metal. Such rates assume an endless supply of gas. Self-limited growth needn't be saturated, since the cycle may clear the residues that stop a reactant by itself. A window is where growth is self-limited, the metal's share of the deposit is within 9 at.% of the film's, the precursor doesn't go on depositing with its residues, and no foreign solid is named. One is named only if it's favoured at the end of every dose (in unlimited growth, of the precursor's), among the elements and the incomplete set of compounds, nearly all binary, that were calculated. The face also has to hold over one atom a nm² of each of its foreign elements, even if only in whole ligands, so a solid may be favoured within a window too. Of several, the one that gains most for each of its atoms is named, though another may be more stable. All four functionals put every checked deposition from a halide, a carbonyl or RuO4 too far uphill, by about half of its enthalpy's mean size, so a lack of growth, or etching, may be false even where they agree.", "doubt": "With no Hubbard U, rev-vdW-DF2 forms NiO from its elements with a static energy of -1.50 eV, 40% less in size than r²SCAN+rVV10's -2.51, so it may miss an oxide. The precursor's carbon has no sink in the model's main runs, so any that stays shuts the face, and limits the growth by assumption. A lack of deposition by the precursor alone, or a window's upper end, is therefore no sign that it's stable. In the other limit, if its carbon can also become graphite with no barrier, which may be too easy, the precursor alone first goes on depositing at 150 °C in rev-vdW-DF2. Only bare C atoms and chains become graphite, so any other fragments can jam the face, and delay that by over 100 K.", "rev-vdW-DF2": {"outcomes": {"50 to 150 °C": "no growth of Ni, with solid C favoured", "175 °C": "self-limited growth, with solid C favoured; the precursor by itself deposits more if its residues can form Ni3C (which is unstable to its elements at 300 °C, and so stands for an impure film)", "200 to 500 °C": "self-limited growth, with solid C favoured", "650 °C": "unlimited growth, with solid C favoured; the precursor by itself deposits more if its residues can form Ni3C (which is unstable to its elements at 300 °C, and so stands for an impure film)"}, "°C": [100, 150, 200, 250, 300, 350, 400], "Ni in a cycle": [0, 0, 1.8, 9.3, 9.1, 13, 12], "Ni from the precursor alone, with no sink for its carbon": [0, 0, 0, 0.0098, 0.024, 0.048, 0.12], "the same if its residues can form solids": [0, 0, 0.37, 0.51, 0.67, 0.75, 0.88], "Ni from the precursor alone, if its residues can form solids, and its carbon graphite, with no barrier": [0, 0.19, 0.34, 0.46, 0.6, 0.7, 0.84], "still_changing_in_the_last_cycle": "175 °C", "C left in broken ligands by its first dose": [11, 11, 11, 9.6, 7.8, 8.6, 9.5], "at_150_°C_where_the_cycles_give_no_growth": {"left_on_each_nm2": {"O*": 2.9, "CO*": 1.9, "CH3N(C)CH2CCH*": 1.7, "CH3N(C)CHC*": 1.0}, "most_limiting_step": "CO* → CO(g), in the dose and purge of HCHO. Its barrier on the bare face is 2.01 eV. Made ten times faster both ways, it raises the growth a few cycles later from 0.0026 to 0.12, the most of 3 tried that pile up no residue. Over the last 20 of 200 more cycles the mean growth is 0.027 with that haste, and 0.0091 without."}}, "r²SCAN+rVV10": {"°C": [100, 150, 200, 250, 300, 350, 400], "Ni in a cycle": [0, 0, 0, 0.36, 0.25, 0.26, 0.55], "Ni from the precursor alone, with no sink for its carbon": [0, 0, 0, 0, 0, 0, 0], "Ni from the precursor alone, if its residues can form solids, and its carbon graphite, with no barrier": [0.021, 0.028, 1.9, 11, 120, 1100, 7400], "C left in broken ligands by its first dose": [11, 12, 11, 9.3, 9.0, 9.1, 9.5], "at_200_°C_where_the_cycles_give_no_growth": {"left_on_each_nm2": {"CH3N(C)CH2CCH*": 2.4, "O*": 1.3, "CHC*": 1.0, "C2H2*": 0.25}}}, "optB88-vdW": {"°C": [100, 150, 200, 250, 300, 350, 400], "Ni in a cycle": [0, 0.31, 6.2, 13, 17, 31, 40], "Ni from the precursor alone, with no sink for its carbon": [0.024, 0, 0.021, 0.27, 0.66, 3.6, 12], "the same if its residues can form solids": [0.024, 0, 0.84, 2.0, 3.5, 4.1, 4.4], "Ni from the precursor alone, if its residues can form solids, and its carbon graphite, with no barrier": [0.024, 0.25, 0.8, 1.8, 2.9, 3.6, 4.0], "still_changing_in_the_last_cycle": "150 °C", "C left in broken ligands by its first dose": [11, 11, 11, 10, 7.4, 8.9, 9.4], "at_125_°C_where_the_cycles_give_no_growth": {"left_on_each_nm2": {"CO*": 3.7, "O*": 2.3, "CH3N(C)CH2CCH*": 1.6, "CH3N(C)CHC*": 0.72}, "most_limiting_step": "CO* → CO(g), in the dose and purge of HCHO. Its barrier on the bare face is 1.93 eV. Made ten times faster both ways, it raises the growth a few cycles later from 0.032 to 0.43, the most of 19 tried that pile up no residue. Over the last 20 of 200 more cycles the mean growth is 0.12 with that haste, and 0.049 without."}}, "RPBE": {"outcomes": {"50 to 125 °C": "no growth of Ni, with solid C favoured", "150 to 650 °C": "no growth of Ni"}, "°C": [100, 150, 200, 250, 300, 350, 400], "Ni in a cycle": [0, 0, 0, 0, 0, 0, 0], "Ni from the precursor alone, with no sink for its carbon": [0, 0, 0, 0, 0, 0, 0], "Ni from the precursor alone, if its residues can form solids, and its carbon graphite, with no barrier": [0, 0, 0, 0, 0, 0, 0], "C left in broken ligands by its first dose": [0, 0, 0, 0, 0, 0, 0], "at_400_°C_where_the_cycles_give_no_growth": {"left_on_each_nm2": {"O*": 0.075}, "most_limiting_step": "Ni(dmap)2* → Ni(CH3N(CH3)CH2C(CH3)O)(dmap)* + H*, in the dose and purge of Ni(dmap)2. Its barrier on the bare face is 0.63 eV. Made ten times faster both ways, it raises the growth a few cycles later from 0.0001 to 0.00099, the most of 21 tried that pile up no residue. Over the last 20 of 200 more cycles the mean growth is 0.00099 with that haste, and 0.0001 without."}}, "rev-vdW-DF2, if every adsorbate crowds every other": {"50 to 175 °C": "no growth of Ni, with solid C favoured", "200 to 375 °C": "self-limited growth, with solid C favoured; the precursor by itself deposits more if its residues can form Ni3C (which is unstable to its elements at 300 °C, and so stands for an impure film)", "400 to 425 °C": "unlimited growth, with solid C favoured; the precursor by itself deposits more if its residues can form Ni3C (which is unstable to its elements at 300 °C, and so stands for an impure film)", "450 to 500 °C": "self-limited growth, with solid C favoured; the precursor by itself deposits more if its residues can form Ni3C (which is unstable to its elements at 300 °C, and so stands for an impure film)", "525 to 650 °C": "unlimited growth, with solid C favoured; the precursor by itself deposits more if its residues can form Ni3C (which is unstable to its elements at 300 °C, and so stands for an impure film)"}}, "one_simulated_cycle": {"about": "Cycle 6 of rev-vdW-DF2's simulation at 300 °C, on each nm². Only the largest amounts are given.", "doses": [{"dose": "Ni(dmap)2", "gases_given_off_less_taken_up": {"CH3N(CH3)CH2C(CH3)O(g)": 17, "H2(g)": 14, "Ni(dmap)2(g)": -9.1, "HCN(g)": 1.1, "CO(g)": 0.77, "C2H2(g)": 0.29}, "left_after_its_purge": {"C2*": 3.4, "CHC*": 1.3, "O*": 0.87}}, {"dose": "HCHO", "gases_given_off_less_taken_up": {"HCHO(g)": -3900, "H2(g)": 3900, "CO(g)": 3900, "C2H2(g)": 2.1, "CO2(g)": 1.6, "H2O(g)": 0.034, "C2H4(g)": 0.025}, "left_after_its_purge": {"C2*": 2.4, "CHC*": 0.75, "O*": 0.46, "CO*": 0.13, "C*": 0.081}}]}, "simulated_window_up_to_400_°C": {"rev-vdW-DF2": "none", "r²SCAN+rVV10": "none", "optB88-vdW": "none", "RPBE": "none", "agreement": "No functional has one.", "rev-vdW-DF2, if every adsorbate crowds every other": "none", "self-limited growth, without the window's other conditions": {"rev-vdW-DF2": "175 to 400 °C", "r²SCAN+rVV10": "225 to 400 °C", "optB88-vdW": "150 to 325 °C", "RPBE": "none"}}}